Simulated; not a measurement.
{"formula": "CoNi3Cu", "space_group": "R3m", "property": "optical response and colour of a metal", "method": {"name": "r²SCAN", "program": "dft", "known_error": "In our tests on 21 metals, its reflectance near 633 nm missed the measured one by 4 percentage points in the median, but by 19 to 28 in copper, TiN and AuAl₂, and in an earlier test by 38 in VN."}, "notes": ["The spectrum is that of independent particles, without local fields or spin–orbit coupling. The free electrons' damping isn't calculated, but taken as 0.1 eV. The transitions between bands are smeared by 0.1 eV, and their lifetimes, which would smooth peaks and dips, are left out.", "A reflectance is a flat surface's at normal incidence, and the colour is that of its mirror reflection in daylight. They and ε are means over polarisations. The film is free-standing and has that mean ε, and the sunlight is AM1.5G. The sphere is far smaller than the wavelength, and a value for a range is a mean over photon energy.", "r²SCAN puts the filled d bands of Cu too high, so any transitions from them begin too low, in a true metal by some tenths of an eV. These are the figures of the magnetic order that is given, and can change much with that order. The plasma energy and colour can be far off if the moments are false.", "The lowest plasmon is taken as the first energy at which ε₁ rises through zero with an ε₂ under 2, or under 5 if that zero is sharp. The strongest peak of energy loss can lie far higher. Over 8 eV ε₁ often grazes zero, so the plasmon can be many eV wide, and another zero could have counted. Its energy hasn't been tested against measurement.", "The remaining notes are on the crystal's structure and ground state.", "r²SCAN puts the magnetic metals Cr, Fe and Co too low in energy beside many of their compounds, so one that has been made can seem unstable, most of all where that element is among its competing phases.", "r²SCAN can give a metal moments that are too large, or that the real one lacks, and can choose the wrong order."], "caution": "The crystal's structure or ground state is in some doubt; see the notes after the results.", "values": {"unscreened_plasma_energy_of_free_electrons_eV": 6.8, "least_unscreened_plasma_energy_over_polarisations_eV": 5.89, "polarisation_of_plasmon_and_onset": "across c", "lowest_plasmon_eV": 11.41, "interband_onset_eV": null, "reflectance_percent": {"450 nm": 63, "550 nm": 65, "633 nm": 68, "650 nm": 69}, "permittivity_at_633_nm": {"ε1": -12, "ε2": 20}, "interband_ε2": {"0.5 eV": 75, "0.75 eV": 45, "1 eV": 31, "1.25 eV": 28, "1.5 eV": 25, "2 eV": 19, "3 eV": 12, "5 eV": 4.1}, "plasmonic_quality_−ε1/ε2_at_633_nm": 0.63, "colour_CIELAB": {"L*": 85, "a*": 1, "b*": 2, "C*": 2}, "sunlight_absorbed_by_an_opaque_piece_percent": 27, "daylight_through_a_10_nm_film_percent": 22, "width_of_hyperbolic_range_eV": 0.0, "absorption_of_a_small_sphere_in_water_um2_per_um3": {"400 to 700 nm": 15, "700 to 1350 nm": 3.6}, "mean_interband_ε2_from_800_to_2500_nm": 38}, "structure": {"cell": {"a": 2.465, "c": 30.481}, "sites": [["Co", "3a", 0, 0, 0], ["Ni", "3a", 0, 0, 0.2014], ["Ni", "3a", 0, 0, 0.3992], ["Ni", "3a", 0, 0, 0.6008], ["Cu", "3a", 0, 0, 0.8007]], "relaxed_in": "r²SCAN", "starting_structure": "a calculated one from the Alexandria database"}, "ground_state": {"method": "r²SCAN", "program": "dft", "energy_above_hull_meV_per_atom": 32, "magnetic_order": "ferromagnetic", "kind_of_order_is_decided_in_this_method": false}, "notes_on_the_results": {"notes": ["The free electrons' plasma energy is 6.80 eV (7.2 across c and 5.9 along c). The plasmon is given for light polarised across c, where the crystal conducts best. That polarisation's ε₁ first rises through zero at 10.45 eV, but with an ε₂ of 2.2 that is too damped to count as a plasmon. With such a loss a zero counts only if its width is under a fifth of its energy, and this one's width is more than that energy. The lowest zero that is sharp, or has little loss, is the plasmon at 11.41 eV.", "Up to 8 eV, the mean ε₂ of the transitions between bands has a local peak of 6.0 at 6.2 eV. For light polarised across c, the ε₂ of the transitions between bands is already over 1 at 0.3 eV, the lowest energy that is looked at, so no onset is given. A clear window, in which it stays under 1 just above the plasmon, is looked for only where the plasmon lies under 5 eV.", "At 633 nm, depending on the polarisation, it reflects 67% across c and 69% along c, a contrast of 2 points.", "Between 0.5 and 5 eV, a small sphere of it in water absorbs with its most prominent peak at 4.73 eV, where its cross-section for each volume is 112 μm² per μm³ and ε is −2.5 + 4.3i. The sphere's plasmon needs ε₁ near −3.5 and a small ε₂.", "The remaining notes are on the crystal's structure and ground state.", "The magnetic order is undecided, since the lowest states are too close to rank with confidence."]}, "run_times": {"this_property": ["r²SCAN single point with independent-particle optics (5 atoms, 1,600 k-points, 89 bands, k·p interpolation between the k-points, spin-polarised): 6.9 min on 4 vCPUs (AMD EPYC)."]}}